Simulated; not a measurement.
{"property": "capture of carriers at a defect's level", "host": "α-Al₂O₃", "formula": "Al2O3", "space_group": "R-3c", "defect": "an interstitial Pt", "symbol": "Pt_i", "level": "(+4/+3)", "series": ["Capture at the levels of Pt_i in α-Al₂O₃", "Capture at the (+4/+3) level of Pt_i in α-Al₂O₃, alone and with a neighbouring defect", "Capture at the (+4/+3) level of interstitials in α-Al₂O₃", "Capture at the (+4/+3) level of interstitial Pt, in several hosts"], "method": "Every value is calculated by DFT, and not measured, in our plane-wave PAW DFT code. Each is under its method's name: the screened hybrid HSE06; DD-r²SCAN, which is r²SCAN with a share of 1/ε∞ = 0.322 of unscreened exact exchange; the middle-range hybrid HISS; or plain r²SCAN, whose gap is too narrow. The cell has 190 sites, on r²SCAN's lattice, with one mean-value k-point and smooth cutoffs centred on 510 eV (HSE06 and HISS) and 570 eV (DD-r²SCAN and r²SCAN). Each charge's start came from a search of many sites, shapes and spins in r²SCAN and HSE06. HSE06 relaxed those starts. To find two states that a downhill path joins, one charge's structure is then given the other charge and relaxed. Each method relaxed both states at those spins, and followed each along the line through the minima, with closed shells kept unpolarised. Lower electronic states were searched for at both minima's structures, and not at the other points. The points take a looser SCF tolerance than the default, which moved a test's energy by under 0.2 meV. Where the carrier leaves its orbital on the defect, the difference of the two curves is extended as a straight line. Levels have Kumagai and Oba's correction (Phys. Rev. B 89, 195205), and count from that method's own band edges. The ions beyond the cell are added, as a second vibration that a point charge displaces, to the relaxation energies, Huang–Rhys factors, light, barriers and cross-sections. Cross-sections follow Alkauskas, Yan and Van de Walle (Phys. Rev. B 90, 075202), on each method's anharmonic curves. All take HSE06's electron–phonon coupling with the bands within 26 meV of the edge, uncorrected for the cell's charge, and a point charge's Sommerfeld factor at HSE06's harmonic mean mass. That analysis is by our own code. There is no spin–orbit coupling, dispersion term, vibrational entropy or narrowing of the gap by vibrations.", "lab_check": {"result": "This kind missed most of the marks that were set before it was compared with measurements. Only its levels passed. The figures are HSE06's, mostly for Si, Ge and GaN, and no gate oxide or silicon nitride was checked.", "levels": "Passed in HSE06 and DD-r²SCAN, and missed in the other two. 55 of 57 were found, and missed by 0.13 eV on average (10% of the gap), and by up to 0.67. DD-r²SCAN's missed by 0.13, HISS's by 0.18 and r²SCAN's by 0.28. Differences within a host missed by 0.14 eV, which is 90% of their mean size, though those over 0.2 eV had the right sign in 93% of pairs. The only three in oxides (Ga₂O₃ and ZnO) were all about 0.4 eV too shallow (34 to 71% of their depth). HSE06's gaps of GaN and AlN are 8% too narrow, and the other hybrids' 5 to 16% too wide. Oxides' gaps may be further off.", "relaxation_energies": "Missed. 20 were too large by 0.17 eV on average (53% of the measured mean), as an offset and not a factor, and the other hybrids' were larger still. In GaN about 0.07 eV of that comes from how the measured ones are defined. Changes within a host were good to 28%, and those over 0.1 eV had the right sign in 96% of pairs. Ten phonon energies were 37% too low, largely as they leave out the ions beyond the cell.", "light": "Missed. All 16 energies were too low, by 0.45 eV on average (17%; DD-r²SCAN's missed by 12% and HISS's by 11%) and by up to 1.3 in ZnO, though changes over 0.2 eV within a host all had the right sign. Ten widths in GaN were within 11% on average, but their order was unreliable.", "cross_sections": "Missed badly. 30 of 44 got a value. The 16 that release under three times their relaxation energy were off by a median factor of 10, and by up to 10⁵. The other 14 were off by a median factor of about 6,000, and by up to 10¹⁰ or more, nearly all too low, as were all 7 at attractive centres.", "barriers": "Missed. The cross-sections' own had a value for only 11, which missed by 0.02 eV on average, or as much as their size. Of the 16 classical barriers on the curves, 8 were under 0.1 eV, and the rest were 0.12 to 2.3 eV. So a high barrier or a small cross-section here doesn't show that the real capture is slow."}, "known_error": "A random sample, of 69 levels of 25 defects, was repeated in HSE06 in a cell about twice as large, at one k-point. In gaps over 2 eV the levels moved by 0.3% of the gap on average, the relaxation energies by 1.5% of their mean and the barriers by 5% of theirs. In narrower gaps those were 1.3%, 7% and 27%, the last mostly in a few cases. Cross-sections typically moved under twofold, but at worst by over 10⁵ (in Ge). By the later, fuller set of those repeats, about one in nine distances between the minima, and one in seven Huang–Rhys factors, moved by 10% or more. Searching 26 crossings in all coordinates changed their barriers by about 20% of their mean, and lowered 5 by over 0.1 eV. In a small cell, VASP's HSE06 repeated 172 sums of the two relaxation energies to 0.3% of their mean in the wider gaps, and to 0.5% in the narrower. In one more it ended in another electronic state, and was 55% higher. A barrier that rests on an extended curve is rough. Searching 47 defects again, with three times the random moves, found a state that was over 0.1 eV lower at 5 of their 154 stable charges (3%), all in oxides.", "definitions": "Q is the mass-weighted distance along the straight line from the higher charge's minimum (x = 0) to the lower's (x = 1). A charge's relaxation energy is its energy at the other's structure above its own minimum. Its phonon energy is from the cell's curvature along Q about that minimum, and its Huang–Rhys factor counts the phonons in its relaxation. A barrier on the curves is the least classical energy at which the two states meet, with the carrier at its band's edge. Tunnelling or a crossing off the line can make a real activation energy far lower, and a repulsive centre's field adds to it. Marcus's is (released − λ)²/4λ, for the mean relaxation energy λ, where the two are within twofold. A capture is inverted if it releases more than the final charge's relaxation energy. Light's energies are vertical ones, between the level and that band's edge. They're given where they lie in the gap and both charges keep the carrier on the defect, and don't show that it glows. A width is at half height, for a Gaussian. It takes one vibration along the line for all those in the cell, and so is narrower than they would give wherever soft and stiff ones both take part. A cross-section is for direct capture by many phonons alone, into one final structure, and is the coefficient over √(3kT/m), with the density-of-states mass. It leaves out capture through excited or hydrogen-like states, other vibrations, Auger capture and light, so a real one can be far larger. The carrier is taken to be in its band, though many oxides trap holes by themselves. A host's atom between the sites, with an empty site beside it, has sometimes just swung aside by about 1 Å, with its bonds whole. A small v is a vacancy.", "notes_with_values_in_HSE06_unless_they_name_another_method": ["Some of these results are doubtful; see the notes after them."], "band_gap_eV": {"HSE06": 8.11, "DD-r²SCAN": 10.15, "HISS": 9.45, "r²SCAN": 7.15}, "level_above_valence_band_eV": {"HSE06": 2.17, "DD-r²SCAN": 3.09, "HISS": 2.77, "r²SCAN": 1.4}, "distance_between_the_minima_u½Å": {"HSE06": 1.62, "DD-r²SCAN": 1.64, "HISS": 1.63, "r²SCAN": 1.6}, "longest_move_of_an_atom_Å": {"HSE06": 0.2, "DD-r²SCAN": 0.2, "HISS": 0.2, "r²SCAN": 0.2}, "part_of_each_relaxation_energy_from_ions_beyond_the_cell_eV": 0.39, "states": [{"charge": 4, "net_spin_μB": 0, "structure_in_HSE06": "One Pt lies between the sites, with 6 O at 1.96 Å and 2 Al at 2.37 Å.", "relaxation_energy_eV": {"HSE06": 1.73, "DD-r²SCAN": 1.85, "HISS": 1.86, "r²SCAN": 1.6}, "phonon_energy_meV": {"HSE06": 71, "DD-r²SCAN": 73, "HISS": 74, "r²SCAN": 69}, "Huang_Rhys_factor": {"HSE06": 22.0, "DD-r²SCAN": 23.0, "HISS": 23.0, "r²SCAN": 21.0}}, {"charge": 3, "net_spin_μB": 1, "structure_in_HSE06": "One Pt lies between the sites, with 6 O at 1.99 to 2.16 Å and 2 Al at 2.34 Å.", "relaxation_energy_eV": {"HSE06": 1.81, "DD-r²SCAN": 1.93, "HISS": 1.94, "r²SCAN": 1.71}, "phonon_energy_meV": {"HSE06": 65, "DD-r²SCAN": 67, "HISS": 68, "r²SCAN": 63}, "Huang_Rhys_factor": {"HSE06": 25.0, "DD-r²SCAN": 27.0, "HISS": 27.0, "r²SCAN": 24.0}}], "electron_capture": {"reaction": "Pt_i(+4) + e⁻ → Pt_i(+3)", "centre": "attractive", "energy_released_eV": {"HSE06": 5.94, "DD-r²SCAN": 7.06, "HISS": 6.67, "r²SCAN": 5.75}, "barrier_rests_on_an_extended_curve_in": "HSE06, DD-r²SCAN, HISS and r²SCAN", "barrier_on_the_curves_eV": {"HSE06": "over 2.5", "DD-r²SCAN": "over 2.5", "HISS": "over 2.5", "r²SCAN": "over 2.5"}, "Marcus's_barrier_eV": {"HSE06": 2.45, "DD-r²SCAN": "over 2.5", "HISS": "over 2.5", "r²SCAN": "over 2.5"}, "emitted_light_eV": {"HSE06": 4.13, "DD-r²SCAN": 5.13, "HISS": 4.73, "r²SCAN": 4.04}, "its_width_at_0_K_eV": {"HSE06": 0.88, "DD-r²SCAN": 0.92, "HISS": 0.92, "r²SCAN": 0.85}, "absorbed_light_that_frees_the_carrier_eV": {"HSE06": 7.67, "DD-r²SCAN": 8.91, "HISS": 8.54}, "doubts_on_the_cross_section": "In HSE06 the capture releases over three times its relaxation energy, where one vibration gives far too little, and other routes usually take over. An attractive centre often captures much faster through its hydrogen-like states.", "direct_multiphonon_cross_section_at_300_K_cm²": {"HSE06": "under 1e-24", "DD-r²SCAN": "under 1e-24", "HISS": "under 1e-24", "r²SCAN": "under 1e-24"}, "in_HSE06": {"coupling_eV_per_u½Å": 0.26, "coupling_taken_at": "Pt_i(+3)", "Sommerfeld_factor_at_300_K": 40.0}}, "hole_capture": {"reaction": "Pt_i(+3) + h⁺ → Pt_i(+4)", "centre": "repulsive", "energy_released_eV": {"HSE06": 2.17, "DD-r²SCAN": 3.09, "HISS": 2.77, "r²SCAN": 1.4}, "barrier_on_the_curves_eV": {"HSE06": 0.03, "r²SCAN": 0.01}, "Marcus's_barrier_eV": {"HSE06": 0.02, "DD-r²SCAN": 0.19, "HISS": 0.1, "r²SCAN": 0.01}, "emitted_light_eV": {"HSE06": 0.44, "DD-r²SCAN": 1.24, "HISS": 0.91}, "its_width_at_0_K_eV": {"DD-r²SCAN": 0.84}, "absorbed_light_that_frees_the_carrier_eV": {"HSE06": 3.98, "DD-r²SCAN": 5.02, "HISS": 4.71, "r²SCAN": 3.11}, "doubts_on_the_cross_section": "The coupling along the line is very weak, as it is where symmetry forbids it, so other vibrations, or a band just past the edge, may carry the capture. A point charge overstates the repulsion of so heavy or weakly screened a carrier.", "direct_multiphonon_cross_section_at_300_K_cm²": {"HSE06": "under 1e-24", "DD-r²SCAN": "under 1e-24", "HISS": "under 1e-24", "r²SCAN": "under 1e-24"}, "in_HSE06": {"coupling_eV_per_u½Å": 0.0001, "coupling_taken_at": "Pt_i(+4)", "Sommerfeld_factor_at_300_K": 5e-08}}, "agreement_between_methods": {"the_level_lies": {"in the gap's lower half": "HSE06, DD-r²SCAN, HISS and r²SCAN"}, "the_lower_barrier_on_the_curves_is": {"the hole's": "HSE06, DD-r²SCAN, HISS and r²SCAN"}, "the_electron's_capture_is": {"inverted": "HSE06, DD-r²SCAN, HISS and r²SCAN"}, "the_hole's_capture_is": {"inverted": "HSE06, DD-r²SCAN and HISS", "not inverted": "r²SCAN"}, "range_of_λ_among_the_hybrids_as_percent_of_its_mean": 7}, "atoms_in_HSE06": {"orbital_that_takes_the_carrier": "By Löwdin's projections at x = 0.5 and one k-point, which can make like atoms differ, it has 46% on Pt1 (mostly d), 18% on O4 (mostly p) and 18% on O3 (mostly p), and 0% on the half of the atoms that is furthest from the defect.", "bonds_and_near_distances_that_change_most_Å_from_+4_to_+3": ["O3–Pt1 1.960 → 2.156", "O4–Pt1 1.960 → 2.156", "O4–Al4 2.148 → 1.969", "O3–Al6 2.148 → 1.970", "O5–Al5 2.148 → 2.077", "O6–Al3 2.148 → 2.077"], "columns": "atom | place at x = 0, in Å from the defect's middle | move to x = 1, in Å | moments at x = 0 and 1, in μB | Bader charges likewise", "nearest_atoms": ["Pt1 | 0.00 0.00 0.00 | 0.00 0.00 0.00 | 0.00 0.54 | 1.41 1.01", "O1 | -0.81 1.41 1.10 | -0.05 0.02 -0.01 | 0.00 0.01 | -1.42 -1.46", "O2 | 0.81 -1.41 -1.10 | 0.05 -0.02 0.01 | 0.00 0.01 | -1.42 -1.46", "O3 | -0.81 -1.41 1.10 | -0.05 -0.15 0.13 | 0.00 0.18 | -1.42 -1.54", "O4 | 0.81 1.41 -1.10 | 0.05 0.15 -0.13 | 0.00 0.18 | -1.42 -1.54", "O5 | 1.62 0.00 1.10 | 0.03 0.01 0.01 | 0.00 0.01 | -1.42 -1.46", "O6 | -1.62 0.00 -1.10 | -0.03 -0.01 -0.01 | 0.00 0.01 | -1.42 -1.46", "Al1 | 0.00 0.00 -2.37 | 0.02 0.06 0.03 | 0.00 0.00 | 2.58 2.57", "Al2 | 0.00 0.00 2.37 | -0.02 -0.06 -0.03 | 0.00 0.00 | 2.58 2.57", "Al3 | -2.44 -1.44 -2.47 | 0.02 0.02 0.03 | 0.00 0.00 | 2.59 2.59", "Al4 | -0.03 2.83 -2.47 | 0.03 -0.01 0.01 | 0.00 0.01 | 2.59 2.59", "Al5 | 2.44 1.44 2.47 | -0.02 -0.02 -0.03 | 0.00 0.00 | 2.59 2.59", "Al6 | 0.03 -2.83 2.47 | -0.03 0.01 -0.01 | 0.00 0.01 | 2.59 2.59"]}, "curves_in_HSE06": {"columns": "x | Q in u½Å | the cell's energy in eV above its own minimum, of Pt_i(+4) | of Pt_i(+3). Brackets mark a point that the curve leaves out, as one charge's electrons are changing their state there or before it, and a dash one that wasn't obtained.", "points": ["-1.13 | -1.83 | 2.632 | –", "-0.86 | -1.40 | 1.427 | –", "-0.59 | -0.95 | 0.624 | –", "-0.31 | -0.50 | 0.160 | (1.960)", "0.00 | 0.00 | 0.000 | 1.415", "0.25 | 0.40 | 0.095 | 0.780", "0.50 | 0.81 | 0.363 | 0.341", "0.75 | 1.21 | 0.783 | 0.084", "1.00 | 1.62 | 1.336 | 0.000", "1.32 | 2.14 | 2.220 | 0.135", "1.68 | 2.72 | 3.387 | 0.596", "2.05 | 3.31 | (4.710) | 1.399", "2.43 | 3.93 | (6.167) | 2.602"]}, "host_crystal": {"primitive_cell_Å": ["-4.7596 0.0000 0.0000", "2.3798 -4.1219 0.0000", "-2.3798 1.3740 4.3321"], "supercell_matrix": [[-2, -3, -1], [0, 2, -1], [3, 0, -1]], "nearest_image_Å": 12.7, "means_over_directions_in_r²SCAN": {"optical_permittivity": 3.1, "static_permittivity": 10.1, "mean_longitudinal_optical_phonon_meV": 108}, "masses_of_one_band_and_valley_in_HSE06": {"electron": {"density_of_states": 0.38, "harmonic_mean": 0.38}, "hole": {"density_of_states": 2.1, "harmonic_mean": 0.9}}}, "notes_on_the_results": {"notes_with_values_in_HSE06_unless_they_name_another_method": ["The search for starts, in HSE06 or r²SCAN, met a state well under its own lowest Pt_i(+4), at this charge or another, in which the host had rearranged further or another defect had formed. That state wasn't taken as a start.", "The search for starts, in HSE06 or r²SCAN, met a state well under its own lowest Pt_i(+3), at this charge or another, in which the host had rearranged further or another defect had formed. That state wasn't taken as a start.", "In HSE06, DD-r²SCAN, HISS and r²SCAN the charge correction of Pt_i(+4) is large or fits poorly, so the level is less sure."]}, "run_times": ["HSE06 relaxation and search for lower electronic states in our DFT code, 3 runs (191 atoms): 19 to 27 s each on one H100.", "HSE06 in our DFT code: both charges' relaxations, the points of both curves, and the searches for lower electronic states (191 atoms): 164 s on one H100.", "HSE06 relaxation of the perfect supercell, and band edges in the primitive cell, in our DFT code (190 atoms): 22 s on one H200.", "HSE06 electron–phonon couplings with the band edges in our DFT code (191 atoms): 112 s on one H100.", "DD-r²SCAN in our DFT code: both charges' relaxations, the points of both curves, and the searches for lower electronic states (191 atoms): 235 s on one H100.", "DD-r²SCAN relaxation of the perfect supercell, and band edges in the primitive cell, in our DFT code (190 atoms): 15 s on one H100.", "HISS in our DFT code: both charges' relaxations, the points of both curves, and the searches for lower electronic states (191 atoms): 284 s on one H100.", "HISS relaxation of the perfect supercell, and band edges in the primitive cell, in our DFT code (190 atoms): 28 s on one H200.", "r²SCAN in our DFT code: both charges' relaxations, the points of both curves, and the searches for lower electronic states (191 atoms): 880 s on 32 vCPUs (AMD EPYC 9755).", "r²SCAN relaxation of the perfect supercell, and band edges in the primitive cell, in our DFT code (190 atoms): 20 s on 32 vCPUs (Intel Xeon)."]}